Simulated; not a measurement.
{"material": "ReB₂ on 6H-SiC(000-1)", "family": "contacts to silicon carbide", "design": {"semiconductor": "6H-SiC", "face": "(000-1)", "contact": "ReB2"}, "name": "ReB₂ on 6H-SiC(000-1)", "semiconductor": "6H-SiC", "semiconductor_face": "(000-1)", "contact": "ReB2", "contact_structure": "relaxed from COD 2310090", "contact_space_group": "P6_3/mmc", "spin": "none, so any magnetic order is left out", "terminating_element": null, "segregated_element": null, "method": "Periodic cells of alternating semiconductor and contact, each with two interfaces and its own orientation of the contact, which takes the strain. The learned potential PET-MAD chose each cell's endings and arrangement. Our DFT code then relaxed all but the semiconductor's middle in r²SCAN (PAW, 480 eV). A barrier joins r²SCAN's Fermi level to the bulk's HSE06 band edges through the electrostatic potential in that middle, with spin–orbit coupling in the valence edge. It is the named face's, and the interface energy is the mean of that face's and the opposite one's. The interface energy is against the bulk semiconductor and the strained contact, whose strain energy is the learned potential's, at the chemical potentials given, which are in the middle of any range that is left free, and against the pure element for any added atoms. That with no reservoir has each cell at the potentials that favour it least, of those that the two crystals allow. A relaxation has settled once its forces are under 0.12 eV/Å and the next step promises under 0.03 eV, or once they are under 0.35 eV/Å and two steps have gained under 0.03 eV.", "check_against_measurements": {"summary": "This method failed its comparison with measurements on such contacts. Against 8 published barriers of cleanly laid or reacted contacts on bare 6H-SiC, it was 0.39 eV off (root mean square), and 0.18 eV too high on average. Seven more, on oxygen-covered 3C-SiC, were 0.71 eV too low. Over all 15, the difference between two contacts was 0.51 eV off, which is worse than the 0.41 eV of predicting none, and had the right sign in only 12 of 23 pairs that differ by 0.2 eV or more. Most compounds, and interface energies, are unchecked. The calculated gaps are 0.11 to 0.14 eV under the measured ones in Hara's thesis (Kyoto University). So these values are this method's, and aren't known to be a real contact's.", "properties": {}}, "notes": ["with one cell, the barrier is that of the arrangement found, and another search could give a different one", "on this polar face the barrier is rough, as the potential's slope in the semiconductor's middle is followed in a straight line to the face", "every interface is clean and at 0 K; the search lets the outer 3 to 4 Å of each crystal mix, which for a reactive metal can take up most or all of the contact, as that may be only 11 Å thick", "the search is short and can miss the lowest arrangement, and the barriers have no image lowering or band bending", "the k-mesh is shifted to leave out the zone's centre, so states at a band's very edge aren't sampled; a negative barrier means that the Fermi level lies in the band, and its size is rough", "VASP supplied the band edges' small steps from the k-mesh to the true extrema, and the spin–orbit shift", "the search could add or remove outer atoms, so the element that meets the contact needn't be the one that usually ends this face"], "electron_barrier_eV": 0.71, "hole_barrier_eV": 2.2, "hse06_band_gap_eV": 2.91, "interface_energy_J_per_m2": 2.14, "interface_energy_with_no_reservoir_J_per_m2": 3.16, "values_are": "means over the cells", "cells_without_a_result": 0, "barrier_standard_error_eV": 0.27, "barrier_standard_error_is": "from the 0.27 eV by which such a contact's cells usually scatter", "chemical_potentials_against_the_elements_eV": {"Si": -0.36, "C": -0.36, "Re": -0.69, "B": -0.34}, "cells": [{"contact_face": "(0001)", "contact_strains_percent": [6.0, 6.0], "area_angstrom2": 24.6, "formula": "C24B24Re15Si27", "electron_barrier_eV": 0.71, "hole_barrier_eV": 2.2, "interface_energy_J_per_m2": 2.14, "rough_electron_barrier_at_the_opposite_face_eV": -0.14, "k_mesh": [6, 6, 1], "largest_force_eV_per_angstrom": 0.063, "relaxation_settled": true, "thickest_mixed_layer_angstrom": 0.0, "contact_atoms": 39, "contact_atoms_over_3.6_angstrom_from_the_semiconductors": 27, "structure_from_the_learned_potential": {"lattice_angstrom": [[4.615, 2.664, 0.0], [-4.615, 2.664, 0.0], [-1.547, 0.871, 38.367]], "species": ["B", "B", "B", "B", "B", "B", "Re", "Re", "Re", "Si", "Si", "Si", "C", "C", "C", "Si", "Si", "Si", "C", "C", "C", "Si", "Si", "Si", "C", "C", "C", "Si", "Si", "Si", "C", "C", "C", "Si", "Si", "Si", "C", "C", "C", "Si", "Si", "Si", "C", "C", "C", "Si", "Si", "Si", "C", "C", "C", "Si", "Si", "Si", "C", "C", "C", "Si", "Si", "Si", "Re", "Re", "Re", "B", "B", "B", "B", "B", "B", "Re", "Re", "Re", "B", "B", "B", "B", "B", "B", "Re", "Re", "Re", "B", "B", "B", "B", "B", "B", "Re", "Re", "Re"], "cartesian_positions_angstrom": [[1.536, 0.895, -14.403], [-0.002, 3.56, -14.403], [3.075, 3.56, -14.403], [-0.003, 1.784, -13.64], [3.074, 1.784, -13.64], [1.535, 4.448, -13.64], [1.536, 0.895, -12.205], [-0.002, 3.56, -12.205], [3.075, 3.56, -12.205], [3.074, 1.779, -10.368], [-0.003, 1.779, -10.368], [1.536, 4.444, -10.368], [3.074, 3.555, -9.754], [-0.003, 3.555, -9.754], [1.535, 0.891, -9.754], [3.076, 3.555, -7.859], [0.0, 3.555, -7.859], [-3.077, 3.554, -7.859], [-1.538, 2.667, -7.259], [1.539, 2.666, -7.259], [-0.0, 5.331, -7.259], [-1.538, 2.665, -5.345], [0.002, 0.001, -5.345], [1.539, 2.666, -5.345], [1.54, 0.889, -4.73], [-1.537, 0.888, -4.73], [0.0, 3.553, -4.729], [1.538, 0.888, -2.831], [-1.538, 0.888, -2.831], [0.0, 3.553, -2.831], [0.0, 1.776, -2.204], [1.538, 4.441, -2.204], [-1.538, 4.441, -2.204], [0.0, 1.776, -0.317], [1.538, 4.441, -0.317], [-1.538, 4.441, -0.317], [-1.538, 2.664, 0.307], [0.0, 0.0, 0.307], [1.538, 2.664, 0.307], [-1.538, 2.664, 2.2], [0.0, 0.0, 2.2], [1.538, 2.664, 2.2], [0.0, 1.776, 2.831], [1.538, 4.441, 2.831], [-1.538, 4.441, 2.831], [-0.0, 1.775, 4.712], [1.538, 4.438, 4.712], [-1.539, 4.439, 4.711], [1.538, 0.886, 5.35], [-1.538, 0.886, 5.35], [-0.0, 3.551, 5.35], [1.538, 0.884, 7.227], [0.001, 3.55, 7.226], [-1.539, 0.886, 7.226], [-1.537, 2.662, 7.858], [1.539, 2.66, 7.858], [-0.001, -0.003, 7.858], [-1.54, 2.662, 9.726], [1.536, 2.662, 9.726], [-0.002, -0.003, 9.726], [3.075, 1.774, 11.393], [-0.002, 1.774, 11.393], [-3.079, 1.774, 11.393], [-0.003, -0.002, 12.868], [1.535, 2.663, 12.868], [-1.542, 2.663, 12.868], [3.071, 1.774, 13.616], [-0.006, 1.774, 13.616], [-3.082, 1.774, 13.616], [1.533, 2.661, 15.099], [-1.544, 2.661, 15.099], [-0.006, -0.003, 15.099], [3.07, 1.771, 16.574], [-0.007, 1.771, 16.574], [-3.084, 1.771, 16.574], [1.53, 2.658, 17.316], [-1.546, 2.658, 17.316], [4.607, 2.658, 17.316], [3.07, 1.769, 18.797], [-0.007, 1.769, 18.797], [-3.084, 1.769, 18.797], [1.53, 2.657, 20.273], [-1.547, 2.657, 20.273], [-0.008, -0.008, 20.273], [3.066, 1.768, 21.015], [-0.01, 1.768, 21.015], [-3.087, 1.768, 21.015], [1.529, 2.656, 22.498], [-1.548, 2.656, 22.498], [-0.01, -0.008, 22.498]]}, "structure_relaxed_in_r2scan": {"lattice_angstrom": [[4.615, 2.664, 0.0], [-4.615, 2.664, 0.0], [-1.542, 0.878, 38.286]], "species": ["B", "B", "B", "B", "B", "B", "Re", "Re", "Re", "Si", "Si", "Si", "C", "C", "C", "Si", "Si", "Si", "C", "C", "C", "Si", "Si", "Si", "C", "C", "C", "Si", "Si", "Si", "C", "C", "C", "Si", "Si", "Si", "C", "C", "C", "Si", "Si", "Si", "C", "C", "C", "Si", "Si", "Si", "C", "C", "C", "Si", "Si", "Si", "C", "C", "C", "Si", "Si", "Si", "Re", "Re", "Re", "B", "B", "B", "B", "B", "B", "Re", "Re", "Re", "B", "B", "B", "B", "B", "B", "Re", "Re", "Re", "B", "B", "B", "B", "B", "B", "Re", "Re", "Re"], "cartesian_positions_angstrom": [[1.538, 0.891, -14.4], [-0.0, 3.555, -14.4], [3.076, 3.555, -14.4], [-0.0, 1.779, -13.637], [3.076, 1.779, -13.637], [1.538, 4.444, -13.637], [1.538, 0.891, -12.195], [-0.0, 3.556, -12.195], [3.076, 3.556, -12.195], [3.076, 1.78, -10.375], [-0.0, 1.78, -10.375], [1.538, 4.444, -10.375], [3.076, 3.556, -9.734], [-0.0, 3.556, -9.733], [1.538, 0.891, -9.733], [3.075, 3.554, -7.865], [-0.002, 3.553, -7.865], [-3.078, 3.554, -7.865], [-1.54, 2.665, -7.25], [1.537, 2.665, -7.25], [-0.002, 5.33, -7.25], [-1.539, 2.665, -5.351], [-0.001, 0.001, -5.351], [1.538, 2.665, -5.351], [1.538, 0.889, -4.724], [-1.539, 0.889, -4.724], [-0.001, 3.554, -4.724], [1.538, 0.888, -2.831], [-1.538, 0.888, -2.831], [0.0, 3.553, -2.831], [0.0, 1.776, -2.204], [1.538, 4.441, -2.204], [-1.538, 4.441, -2.204], [0.0, 1.776, -0.317], [1.538, 4.441, -0.317], [-1.538, 4.441, -0.317], [-1.538, 2.664, 0.307], [0.0, 0.0, 0.307], [1.538, 2.664, 0.307], [-1.538, 2.664, 2.2], [0.0, 0.0, 2.2], [1.538, 2.664, 2.2], [0.0, 1.776, 2.831], [1.538, 4.441, 2.831], [-1.538, 4.441, 2.831], [-0.0, 1.776, 4.723], [1.538, 4.44, 4.723], [-1.538, 4.44, 4.723], [1.538, 0.887, 5.348], [-1.538, 0.887, 5.348], [-0.0, 3.552, 5.348], [1.538, 0.888, 7.24], [-0.0, 3.552, 7.24], [-1.538, 0.888, 7.24], [-1.539, 2.664, 7.859], [1.538, 2.664, 7.859], [-0.0, -0.0, 7.859], [-1.54, 2.664, 9.743], [1.537, 2.664, 9.743], [-0.001, -0.0, 9.743], [3.075, 1.774, 11.402], [-0.002, 1.774, 11.402], [-3.078, 1.774, 11.402], [-0.002, -0.003, 12.875], [1.536, 2.661, 12.875], [-1.54, 2.661, 12.875], [3.074, 1.771, 13.624], [-0.002, 1.771, 13.624], [-3.079, 1.771, 13.624], [1.536, 2.66, 15.074], [-1.541, 2.66, 15.074], [-0.003, -0.005, 15.074], [3.074, 1.77, 16.561], [-0.003, 1.77, 16.561], [-3.08, 1.77, 16.561], [1.535, 2.66, 17.288], [-1.542, 2.66, 17.288], [4.612, 2.66, 17.288], [3.073, 1.77, 18.767], [-0.004, 1.77, 18.767], [-3.08, 1.77, 18.767], [1.535, 2.658, 20.232], [-1.542, 2.658, 20.232], [-0.004, -0.006, 20.232], [3.073, 1.768, 20.966], [-0.004, 1.768, 20.966], [-3.08, 1.768, 20.966], [1.534, 2.657, 22.458], [-1.542, 2.657, 22.458], [-0.004, -0.008, 22.458]]}}], "notes_on_the_results": {"notes": ["the search could add or remove atoms at the chemical potentials given, as if from a reservoir, and the interface energy includes what that gained; had the two crystals been their only source, with pure elements left over, the same cells would give 3.16 J/m², or less if those elements reacted in turn"]}, "run_times": ["structure search with the learned potential PET-MAD, 3 runs (90 to 251 atoms): 610 to 1,114 s each on 16 vCPUs (AMD EPYC, Intel Xeon).", "r²SCAN relaxation in our DFT code (90 atoms): 244 s on 16 vCPUs (Intel Xeon).", "r²SCAN single point in our DFT code (90 atoms): 257 s on 16 vCPUs (Intel Xeon)."]}